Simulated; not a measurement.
{"formula": "EuNbF6", "space_group": "R-3m", "property": "magnetic ordering temperature, exchange couplings and magnons", "method": {"name": "r²SCAN+U (U = 5.4 eV on Eu) linear response, with a classical Monte Carlo", "program": "The DFT code and UppASD 6.0.2", "known_error": "It gave 0.5 to 2.9 times the measured one, and came within a quarter for none."}, "notes": ["The spins are turned slightly, with all the electrons free to relax, and the energy is mapped on E = −Σ J e·e over pairs of unit vectors, so a positive J favours parallel spins.", "The magnons are from linear spin-wave theory without anisotropy.", "The Curie–Weiss temperature is much rougher than an ordering temperature, and can have the wrong sign where couplings compete.", "A coupling's neighbours are the number of such pairs that an atom of its first site has, on average.", "With a U the couplings and magnons may still be too strong. Classical spins order too low, which can hide that in the temperature.", "The remaining notes are on the crystal's structure and ground state.", "r²SCAN can make the volume of a compound of divalent Eu 5% too small.", "r²SCAN puts europium's filled 4f states too high, so the real gap may be much wider than r²SCAN's.", "r²SCAN can choose the wrong magnetic order, or give one to a crystal that really has none."], "caution": "Some of these results are doubtful; see the notes after them.", "values": {"curie_temperature_K": 13, "mean_field_temperature_K": 18, "curie_weiss_temperature_K": 5.4, "model_keeps_the_order": true, "magnon_bandwidth_meV": 9.8, "spin_wave_stiffness_meV_Å2": 7.6, "exchange_stiffness_pJ_per_m": 0.15, "mean_spins_with_what_they_induce_μB": {"Eu": 6.97, "Nb": 1.03}, "chief_couplings": [{"pair": "Eu–Nb", "distance_Å": 4.37, "neighbours": 6, "J_meV": 0.73}, {"pair": "Nb–Nb", "distance_Å": 6.07, "neighbours": 6, "J_meV": 0.04}]}, "structure": {"cell": {"a": 6.3, "c": 14.579}, "sites": [["Eu", "3a", 0, 0, 0], ["Nb", "3b", 0, 0, 0.5], ["F", "18h", 0.1544, 0.8456, 0.5739]], "relaxed_in": "r²SCAN", "starting_structure": "a calculated one, made by putting other elements into a structure from the Materials Project or the Crystallography Open Database and relaxing it with the learned potential PET-OMat"}, "ground_state": {"method": "r²SCAN", "program": "dft", "energy_above_hull_meV_per_atom": 75, "magnetic_order": "ferromagnetic"}, "notes_on_the_results": {"notes": ["Europium's couplings are weak, so they can be sensitive to the PAW data, to the U, and to the orbitals on which that acts, which here are orthogonalised pseudo-atomic ones.", "In this calculation it is an insulator, with a gap of 0.62 eV. That is judged on a k-mesh, between whose points so narrow a gap may close.", "All of one atom's couplings add up to: Eu +4.49, Nb +4.62 meV. The model fades them out between 7 and 14 Å, and each sum is of the faded ones, though the chief couplings are given whole.", "In the model this order is stable against every small turn, so no spiral, canting or other order lies lower.", "The response is on a k-mesh of 243 points, with a smearing of 0.05 eV.", "With the same couplings, quantum spins that all had one S would have mean-field and Curie–Weiss temperatures (S + 1)/S times as large as these classical ones. But the model's moments differ in size, and if the real spins do too, no such factor holds.", "The remaining notes are on the crystal's structure and ground state.", "The crystal's relaxation began in space group Fm-3m with 8 atoms in the primitive cell, and didn't keep that symmetry."]}, "run_times": {"this_property": ["r²SCAN+U single point (8 atoms, 108 k-points, spin-polarised, light settings): 12 s on 4 vCPUs (Intel Xeon).", "r²SCAN+U single point with exchange couplings (8 atoms, 243 k-points, spin-polarised): 7.5 min on 4 vCPUs (Intel Xeon).", "UppASD, classical Heisenberg Monte Carlo temperature scan with the model's ground state and spin waves (2 spins and 146 couplings per cell, supercells of some thousands of spins): 67 s on 2 vCPUs (Intel Xeon).", "Together these used 33 vCPU-minutes."]}}